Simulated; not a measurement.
{"formula": "Ga3BN4", "space_group": "Cm", "property": "spontaneous polarisation and its reversal", "method": {"name": "r²SCAN, by the Berry phase along a path from a relaxed non-polar structure, at 0 K", "program": "The DFT code, with our own scripts for that structure, the path, the branch and the barrier", "known_error": "No measurement tests this route's polarisation, but those of 22 ferroelectric phases were typically 28% from the measured ones in our tests."}, "notes": ["The polarisation by this route is the change from the reference, a non-polar structure halfway to the reversed crystal, on the one branch that the Berry phase follows over 7 points of a path from there to the crystal, which are interpolated and not relaxed. It is the charge that this route carries, and one that moves other atoms, or turns whole molecules, can give another size or the opposite sign.", "A reference has to be non-polar with this model's order of the atoms, which can rule out the usual route, so the disordered alloy's barrier may be far lower. Two orders of one nitride alloy gave us 169 and 404 meV per atom.", "The components add as vectors along the cell's oblique axes, and so aren't projections.", "The reference was relaxed with its symmetry held, and is given with its own axes, origin and order of sites.", "The ideal field comes from the path's steepest slope of the energy against the polarisation, with the whole crystal turning over at once. Real crystals switch at far lower fields, by moving the walls between domains, if they don't break down first.", "Of four far references that were found, DFT was given only the one that a learned potential, PET-OMat, chose after relaxing each itself. No value here is the potential's.", "The remaining notes are on the crystal's structure and ground state.", "The gap in r²SCAN is typically 20 to 30% too narrow, by our tests."], "caution": "Some of these results are doubtful; see the notes after them.", "values": {"spontaneous_polarisation_μC_per_cm2": null, "switching_barrier_upper_bound_meV_per_atom": 879, "polar_well_depth_upper_bound_meV_per_atom": null, "ideal_switching_field_upper_bound_MV_per_cm": 273, "polarisation_by_this_route_μC_per_cm2": 153, "its_components_along_the_axes_μC_per_cm2": {"a": -172, "c": -87.7}, "quanta_between_branches_μC_per_cm2": {"a": 224, "c": 106}, "shifts_along_the_polarisation_Å": {"Ga1": 0.55, "Ga2": 0.61, "Ga3": 0.72, "B": 0.67, "N1": 0.42, "N2": 0.06, "N3": -0.64, "N4": 0.16}, "reference_band_gap_eV": 1.91, "reference_energy_above_the_crystal_meV_per_atom": 371, "reference_structure": {"space_group": "P2/m", "cell": {"a": 5.3, "b": 3.134, "c": 5.583, "beta": 114.25}, "sites": [["Ga", "1a", 0, 0, 0], ["Ga", "1c", 0, 0, 0.5], ["Ga", "1e", 0.5, 0.5, 0], ["B", "1h", 0.5, 0.5, 0.5], ["N", "2m", 0.2504, 0, 0.8324], ["N", "2n", 0.2592, 0.5, 0.2845]]}}, "structure": {"cell": {"a": 11.122, "b": 3.045, "c": 5.264, "beta": 117}, "sites": [["Ga", "2a", 0, 0, 0], ["Ga", "2a", 0.2404, 0, 0.5795], ["Ga", "2a", 0.4822, 0, 0.4809], ["B", "2a", 0.7351, 0, 0.0501], ["N", "2a", 0.0517, 0, 0.3894], ["N", "2a", 0.2871, 0, 0.256], ["N", "2a", 0.5748, 0, 0.8993], ["N", "2a", 0.8011, 0, 0.8373]], "relaxed_in": "r²SCAN", "starting_structure": "an ordered model of a disordered alloy, made by putting other elements into a structure from the Materials Project or the Crystallography Open Database and relaxing it with the learned potential PET-OMat"}, "ground_state": {"method": "r²SCAN", "program": "dft", "energy_above_hull_meV_per_atom": 271, "magnetic_order": "none"}, "notes_on_the_results": {"notes": ["The polarisation is given as this route's and not as the crystal's, since a path with a barrier of over 300 meV per atom doesn't show that a field could reverse the crystal.", "The shifts of the crystal's sites run from the reference to the crystal, and are measured from the mean of the N atoms. The largest shift in any direction is 1.26 Å, of N.", "The path has a hump, 49% of the way from the crystal to the reference. It may be far smaller or absent on a better path, and another route could be easier. Without the hump, the barrier would be the reference's own height.", "The path has a gap at every point that was calculated.", "The reference lies so high that it says little of how firmly the crystal is polar, and no depth is given for the polar well.", "The search went on to far references, which take a large shear, or a shift of over 1.2 Å for some atom or 0.56 Å as a root mean square. Their paths' values are printed only for comparison, since a real crystal may well not switch by so long a route.", "A far one, in space group P-1, lies 231 meV per atom above the crystal. Its unrelaxed path's barrier is 302 meV per atom, and it carries 86.2 μC/cm².", "The remaining notes are on the crystal's structure and ground state.", "Another structure of this formula, one from the Materials Project in space group P-43m, lies 45 meV per atom below the crystal."]}, "run_times": {"this_property": ["r²SCAN relaxation, 4 runs (8 atoms): from 6 s (288 k-points, 3 steps) to 17 s (128 k-points, 26 steps) on 16 vCPUs (AMD EPYC), summing to 42 s.", "r²SCAN relaxation, 3 runs (8 atoms): from 6 s (112 k-points, 3 steps) to 7 s (72 k-points, 3 steps) on 4 vCPUs (AMD EPYC), summing to 19 s.", "r²SCAN single point, 2 runs (8 atoms): 7 s (440 k-points) and 11 s (480 k-points) on 4 vCPUs (AMD EPYC).", "r²SCAN single point with band energies, 5 runs (8 atoms): from 5 s (120 k-points, bands at 32 k-points) to 9 s (120 k-points, bands at 209 k-points) on 4 vCPUs (AMD EPYC), summing to 29 s.", "r²SCAN single point with band energies (8 atoms, 112 k-points, bands at 371 k-points): 5 s on 16 vCPUs (AMD EPYC).", "r²SCAN single point with Berry-phase polarisation, 12 runs (8 atoms): from 17 s (320 k-points) to 40 s (847 k-points) on 4 vCPUs (AMD EPYC), summing to 5.3 min.", "r²SCAN single point with Berry-phase polarisation, 5 runs (8 atoms, 847 k-points): 20 to 36 s each on 16 vCPUs, summing to 2.4 min.", "The learned potential PET-OMat, screening of polarisation-switching paths (8 atoms, 4 paths): 24 s on 4 vCPUs (AMD EPYC).", "Together these used 78 vCPU-minutes."]}}